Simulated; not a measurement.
{"material": "Al0.75Sc0.25N with Si on 6.25% of the cation sites and compensating vacancies on 2.08% of the cation sites, as a (0001) film at -3% biaxial strain", "series": ["Al0.75Sc0.25N with 3 X on cation sites and 1 cation vacancy, in a cell of 48 formula units, as a film at -3% strain: the element X changes", "Al0.75Sc0.25N with 3 Si on cation sites and 1 cation vacancy, in a cell of 48 formula units, as a film: the strain changes"], "method": "Plane-wave PAW DFT in our DFT code, with static nuclei, in a neutral periodic cell of 48 formula units, Al32Sc12Si3N48. Structures were searched with the learned potential PET-MAD, which also proposed the steps, and relaxed on r²SCAN+rVV10's forces at the k-point (¼, ¼, ¼). Values in r²SCAN, PBEsol and LDA are each relaxed again in that functional, on its own lattice, and HSE06's are single points on the r²SCAN+rVV10 structures. Energies, gaps and charges are taken on four k-points that include Γ, after a search for lower electronic states, which also tries spin in the main method, and in the others if the gap is narrow. A gap is between the last filled and the first empty level there, a defect's included. The smooth cutoff is centred at 570 eV, or 510 eV in HSE06. The film is a bulk cell with no surfaces, whose plane is held at this strain from the same composition's stress-free wurtzite phase (positive is tensile). Its height is free. The cations are in one fixed quasi-random arrangement. Coordinations are Hoppe's effective ones, with their weighted bond lengths. PET-MAD tried each compensating vacancy or guest anion on each site in turn, separately in each stress-free phase. The layered structure is the wurtzite's own cell, relaxed with each column's mean buckling held at zero, so it needn't be a minimum. Two cells' levels are lined up by the mean electrostatic potential at their N atoms. There is no vibrational, surface or interface energy.", "known_errors": ["The checks against measurements give mean differences, for r²SCAN+rVV10 unless another method is named. Our marks were set beforehand. A value's is in brackets, and changes between compositions or stresses have to be within 50% of their size, with 80% going the right way.", "The lattice constant a, against AlScN and GaScN films: 0.8% off on 13 values (mark 1%); the changes are 31% off; 9 of 9 go the right way. This met our marks.", "The ratio c/a, against AlScN, AlBN, GaScN and ZnMgO films: 0.9% off on 20 values (mark 1.5%); the changes are 33% off; 12 of 12 go the right way. This met our marks.", "The HSE06 gap, against AlScN, AlBN, AlYN and ZnMgO films: 12% off on 13 values (mark 10%); the changes are 39% off; 7 of 8 go the right way. This missed our marks.", "The dopant's share past which rock salt is lower than wurtzite, against where it first appears in films: 33% off on 4 values (mark 25%). This missed our marks. It's 49% against 35 to 40% in AlScN, 37% against 58% in ZnMgO, and 19% against 30% in AlCrN.", "Other dopants weren't checked, nor the effects of vacancies or strain.", "VASP's r²SCAN+rVV10 differs by 1% on 7 energies (of 339 meV per formula unit on average).", "In undoped crystals, on 33 energies (of 350 meV per formula unit on average), the differences from the RPA are 3% for r²SCAN+rVV10, 5% for r²SCAN, 9% for PBEsol, 6% for LDA and 4% for HSE06.", "A doped cell's stress-free phases are searched twice, the second time harder. So a lower form may remain.", "Another quasi-random arrangement of the dopants changed 36 energies between phases by 5% on average, and 27 meV per formula unit at most."], "energy_over_the_wurtzite_phase_meV_per_formula_unit": {"layered hexagonal (held flat)": {"r²SCAN+rVV10": 493.1, "r²SCAN": 496.6, "PBEsol": 451.7, "LDA": 458.6, "HSE06": 490.4, "methods_agree_on_the_sign": "yes"}}, "lowest_of_these": {"r²SCAN+rVV10": "wurtzite", "r²SCAN": "wurtzite", "PBEsol": "wurtzite", "LDA": "wurtzite", "HSE06": "wurtzite"}, "changes": {"from": "Al0.75Sc0.25N with Si on 6.25% of the cation sites and compensating vacancies on 2.08% of the cation sites, as a (0001) film at 0% biaxial strain", "the layered hexagonal (held flat) phase's energy over the wurtzite phase's, in meV per formula unit": {"r²SCAN+rVV10": 209.0, "r²SCAN": 203.8, "PBEsol": 207.9, "LDA": 217.3, "HSE06": 206.7, "methods_agree_on_the_sign": "yes"}, "the wurtzite phase's gap, in eV": {"r²SCAN+rVV10": -0.08, "r²SCAN": -0.08, "PBEsol": -0.09, "LDA": -0.07, "HSE06": -0.14, "methods_agree_on_the_sign": "yes"}, "the wurtzite phase's last filled and first empty levels, in eV": {"HSE06": [0.09, -0.05]}}, "phases": {"wurtzite": {"search": "PET-MAD relaxed 17 starts, of which 17 kept this phase, and r²SCAN+rVV10 refined 1.", "r²SCAN+rVV10": {"a_A": 3.116, "c_A": 5.128, "c_over_a": 1.646, "mean_u": 0.381, "least_and_most_buckling_of_a_column_A": [0.08, 0.78], "volume_per_cation_site_A3": 21.56, "by_element": {"Al": {"coordination": 3.9, "bond_A": 1.874, "bader_charge_e": 2.5}, "Sc": {"coordination": 4.0, "bond_A": 2.049, "bader_charge_e": 1.87}, "Si": {"coordination": 3.9, "bond_A": 1.755, "bader_charge_e": 3.15}, "N": {"coordination": 3.6, "bond_A": 1.888, "bader_charge_e": -2.33}}, "mean_stress_in_the_plane_GPa": -11.8}, "r²SCAN": {"a_A": 3.119, "c_A": 5.138}, "PBEsol": {"a_A": 3.122, "c_A": 5.132}, "LDA": {"a_A": 3.098, "c_A": 5.088}, "gap_eV": {"r²SCAN+rVV10": 3.05, "r²SCAN": 3.07, "PBEsol": 2.63, "LDA": 2.62, "HSE06": 3.86}, "lowest_sites_found": [{"what": "cation vacancy", "bonded_sites": ["N", "N", "N", "N"], "nearest_dopant_A": 3.1}]}, "layered hexagonal (held flat)": {"r²SCAN+rVV10": {"a_A": 3.116, "c_A": 4.719, "c_over_a": 1.514, "mean_u": 0.5, "least_and_most_buckling_of_a_column_A": [0.0, 0.0], "volume_per_cation_site_A3": 19.84, "by_element": {"Al": {"coordination": 3.2, "bond_A": 1.786, "bader_charge_e": 2.51}, "Sc": {"coordination": 3.9, "bond_A": 1.991, "bader_charge_e": 1.85}, "Si": {"coordination": 3.3, "bond_A": 1.657, "bader_charge_e": 3.16}, "N": {"coordination": 3.0, "bond_A": 1.805, "bader_charge_e": -2.33}}, "mean_stress_in_the_plane_GPa": -42.5}, "r²SCAN": {"a_A": 3.119, "c_A": 4.763}, "PBEsol": {"a_A": 3.122, "c_A": 4.668}, "LDA": {"a_A": 3.098, "c_A": 4.606}, "gap_eV": {"r²SCAN+rVV10": 2.5, "r²SCAN": 2.58, "PBEsol": 1.97, "LDA": 1.89, "HSE06": 3.29}, "last_filled_and_first_empty_levels'_shifts_from_the_wurtzite_phase_eV": {"HSE06": [0.29, -0.28]}}}, "r²SCAN+rVV10_structure_of_the_wurtzite_phase": {"cell_A": [[9.348, 0.0, 0.0], [0.0, 10.794, 0.0], [0.0, 0.0, 10.256]], "fractional_positions": {"Al": "0.9999 0.0051 0.9999; 0.1617 0.2543 0.0044; 0.9985 0.1634 0.2507; 0.1634 0.4148 0.2450; 0.9936 0.0016 0.5040; 0.1553 0.2525 0.4989; 0.9953 0.1702 0.7525; 0.1582 0.4141 0.7533; 0.9980 0.5018 0.9987; 0.1557 0.9173 0.2607; 0.9960 0.4959 0.4991; 0.1588 0.7509 0.5007; 0.9918 0.6646 0.7479; 0.1588 0.9170 0.7467; 0.3310 0.1725 0.2603; 0.5074 0.2457 0.4978; 0.3341 0.5018 0.0050; 0.5030 0.7502 0.9939; 0.5074 0.9186 0.2589; 0.5105 0.7492 0.5053; 0.5072 0.9140 0.7454; 0.8337 0.2502 0.9971; 0.6693 0.1575 0.2583; 0.6757 0.9974 0.5034; 0.8327 0.2505 0.5038; 0.6708 0.1641 0.7503; 0.8377 0.7481 0.9999; 0.8411 0.9150 0.2561; 0.6794 0.5018 0.5114; 0.8340 0.7501 0.5007; 0.6793 0.6713 0.7504; 0.8394 0.9157 0.7499", "Sc": "0.1566 0.7523 0.9998; 0.3357 0.0039 0.0140; 0.5047 0.2683 0.0190; 0.3336 0.9957 0.4857; 0.3256 0.1601 0.7468; 0.5038 0.4129 0.7214; 0.3351 0.6671 0.2461; 0.3337 0.4924 0.4821; 0.3312 0.6696 0.7426; 0.6727 0.0011 0.0023; 0.8219 0.4106 0.2479; 0.6647 0.6606 0.2436", "Si": "0.9992 0.6658 0.2520; 0.8380 0.4189 0.7498; 0.6648 0.5070 0.9863", "N": "0.0004 0.0005 0.1872; 0.1602 0.2481 0.1899; 0.9939 0.1641 0.4385; 0.1442 0.4100 0.4273; 0.9968 0.0074 0.6892; 0.1468 0.2561 0.6830; 0.9983 0.1710 0.9379; 0.1615 0.4187 0.9402; 0.0028 0.5150 0.1856; 0.1446 0.7527 0.2041; 0.9962 0.6610 0.4291; 0.1443 0.9112 0.4411; 0.9914 0.4959 0.6912; 0.1442 0.7539 0.6854; 0.9858 0.6574 0.9292; 0.1591 0.9278 0.9307; 0.3282 0.9959 0.2247; 0.5034 0.2211 0.2042; 0.3281 0.1836 0.4455; 0.5210 0.4125 0.4971; 0.3328 0.9782 0.6886; 0.5089 0.2289 0.6827; 0.3265 0.1796 0.9467; 0.5084 0.4435 0.9297; 0.3212 0.4943 0.1854; 0.5045 0.7664 0.1744; 0.3348 0.6826 0.4535; 0.5216 0.9087 0.4406; 0.3110 0.4939 0.6846; 0.5208 0.7501 0.6874; 0.3383 0.6662 0.9477; 0.5024 0.9091 0.9277; 0.6758 0.9924 0.2040; 0.8330 0.2348 0.1802; 0.6747 0.1618 0.4445; 0.8328 0.4144 0.4496; 0.6758 0.9989 0.6913; 0.8323 0.2628 0.6946; 0.6748 0.1761 0.9301; 0.8278 0.4211 0.9277; 0.6736 0.4998 0.1495; 0.8538 0.7498 0.1887; 0.6722 0.6620 0.4476; 0.8371 0.9130 0.4414; 0.6993 0.5080 0.6969; 0.8376 0.7533 0.6853; 0.6730 0.6652 0.9379; 0.8486 0.9084 0.9351"}}, "run_times": ["one phase's search with PET-MAD, and its r²SCAN+rVV10 relaxations in our DFT code, 2 runs (95 atoms): 399 to 971 s each on 4 vCPUs (AMD EPYC).", "one phase's r²SCAN+rVV10 relaxations in our DFT code as a clamped film, with starts and steps from PET-MAD (95 atoms): 142 s on 8 vCPUs (AMD EPYC).", "one route's r²SCAN+rVV10 relaxations and elastic bands in our DFT code, with starts and steps from PET-MAD (95 atoms): 1,123 s on 8 vCPUs (AMD EPYC 9755).", "r²SCAN+rVV10 single points in our DFT code, with a search for lower electronic states and Bader charges (95 atoms): 553 s on 8 vCPUs (AMD EPYC 9755).", "the phases, bands and saddle relaxed again in r²SCAN, in our DFT code, with steps from PET-MAD (95 atoms): 683 s on 8 vCPUs (AMD EPYC 9755).", "r²SCAN single points in our DFT code, with a search for lower electronic states (95 atoms): 312 s on 8 vCPUs (AMD EPYC 9755).", "the phases, bands and saddle relaxed again in PBEsol, in our DFT code, with steps from PET-MAD (95 atoms): 496 s on 8 vCPUs (AMD EPYC 9755).", "PBEsol single points in our DFT code, with a search for lower electronic states (95 atoms): 45 s on 8 vCPUs (AMD EPYC 9755).", "the phases, bands and saddle relaxed again in LDA, in our DFT code, with steps from PET-MAD (95 atoms): 495 s on 8 vCPUs (AMD EPYC 9755).", "LDA single points in our DFT code, with a search for lower electronic states (95 atoms): 50 s on 8 vCPUs (AMD EPYC 9755).", "HSE06 single points in our DFT code, with a search for lower electronic states (95 atoms): 26 s on one H100."]}